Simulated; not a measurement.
{"formula": "RaCo2F6", "space_group": "P-31m", "property": "effective masses", "method": {"name": "r²SCAN+U without spin–orbit coupling or phonons, as the bare bands' conductivity masses, averaged over each edge's carriers at 300 K", "program": "The DFT code and BoltzTraP2 26.3.1"}, "notes": ["A carrier's mass is the harmonic mean over directions.", "The distance to the next band is the least at one k-point, among the states within 0.1 eV of the edge.", "A density-of-states mass is that of one band with both spins which would hold as many carriers.", "The moments are held in their order, which a real crystal may have lost at 300 K. Another order, even of nearly the same energy, can halve or double a heavy mass.", "Values are capped at 50 mₑ. A heavier mass is only rough, and the interpolation's noise can make it far too light.", "These masses can depend strongly on the U, and with the same U two codes differed by a quarter in one of our tests. Real carriers in such a crystal may hop as small polarons, which are left out.", "Coordinates of k are in the reciprocal axes of the conventional cell.", "The remaining notes are on the crystal's structure and ground state.", "Nearly all the compounds of Ra from which the hull is built are copies of like elements' compounds, so a missing competing phase is likelier than usual.", "In our tests on five chlorides and bromides, the gap in r²SCAN with a U was up to 1.5 eV too narrow. We have tested no fluoride, whose gap may be several eV too narrow.", "r²SCAN+U can choose the wrong magnetic order, or give one to a crystal that really has none."], "caution": "Some of these results are doubtful; see the notes after them.", "structure": {"cell": {"a": 5.453, "c": 5.727}, "sites": [["Ra", "1a", 0, 0, 0], ["Co", "2d", "1/3", "2/3", 0.5], ["F", "6k", 0.3725, 0, 0.3053]], "relaxed_in": "r²SCAN+U (U = 2.3 eV on Co)", "starting_structure": "a guess, made by putting other elements into another crystal's structure, with its cell estimated from like compounds, by learned potentials and a fit to DFT's volumes"}, "values": {"electron_mass_mₑ": "over 50", "electron_masses_by_direction_mₑ": {"in the ab plane": "over 50", "along c": "over 50"}, "electron_density_of_states_mass_mₑ": 19, "effective_density_of_conduction_states_at_300_K_per_cm3": 2.1e+21, "conduction_bottom_at": "Γ", "distance_to_the_next_conduction_band_of_its_spin_eV": 0.0, "distance_to_the_conduction_bottom_of_the_other_spin_eV": 0.08, "hole_mass_mₑ": 14, "hole_masses_by_direction_mₑ": {"in the ab plane": 18, "along c": 9.9}, "hole_density_of_states_mass_mₑ": 8.3, "effective_density_of_valence_states_at_300_K_per_cm3": 6e+20, "valence_top_at": "near k = (0.34, 0.33, 0.44)", "distance_to_the_next_valence_band_of_its_spin_eV": 0.0, "distance_to_the_valence_top_of_the_other_spin_eV": 0.73}, "ground_state": {"method": "r²SCAN+U", "program": "dft", "energy_above_hull_meV_per_atom": 37, "magnetic_order": "ferromagnetic", "kind_of_order_is_decided_in_this_method": false}, "notes_on_the_results": {"notes": ["Electrons, whose edge lies at Γ: 120 mₑ in the ab plane and 260 along c, with a harmonic mean of 150. Their density-of-states mass, that of one band with both spins which would hold as many carriers as all their valleys do, is 18.9 mₑ. At the edge's own wavevector, the next band of its spin lies 0.02 eV higher. Among the states within 0.1 eV of the edge, that vertical distance falls to zero. The other spin's edge lies about 0.08 eV higher.", "The remaining notes are on the crystal's structure and ground state.", "The magnetic order is undecided, since the lowest states are too close to rank with confidence.", "The gap depends on the order: in r²SCAN+U and on the same k-points, another state, with opposed spins and no net moment, has a gap that is 0.06 eV wider."], "on_the_method": {"known_error": "We have no test on magnets or on bands as narrow as its electrons' and holes', whose masses depend strongly on the functional and the U, and whose real carriers often hop as small polarons."}}, "run_times": {"this_property": ["r²SCAN+U single point with band energies, 5 runs (9 atoms, 392 k-points, spin-polarised): from 20 s (bands at 77 k-points) to 35 s (bands at 320 k-points) on 16 vCPUs (Intel Xeon), summing to 2.3 min.", "r²SCAN+U single point with band energies (9 atoms, 392 k-points, bands at 1 k-point, spin-polarised): 57 s on 4 vCPUs (Intel Xeon).", "BoltzTraP2, band interpolation and Boltzmann transport (9 atoms, 8 bands, 118 irreducible k-points): 6 s on 4 vCPUs (AMD EPYC).", "Together these used 41 vCPU-minutes."]}}